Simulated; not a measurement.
{"formula": "Ag8SnSe6", "space_group": "Pmn2_1", "property": "Mössbauer parameters", "of": {"nucleus": "119Sn"}, "method": {"name": "r²SCAN", "program": "dft", "known_error": "In our tests its isomer shifts missed 27 measured ones by 0.12 mm/s on average, and its splittings were typically a quarter off, and too large for tin(II)."}, "notes": ["The parameters are for atoms at rest. Velocities are for the γ ray of 23.87 keV. The splitting has the sign of eQVzz, for the excited level's tabulated quadrupole moment Q of −132 mb (Stone, IAEA, INDC(NDS)-0833, 2021).", "The isomer shift is against CaSnO₃ or SnO₂, from the density at the nucleus by a straight line that is fitted to the measured shifts of 27 sites. How well it ranks similar crystals hasn't been tested.", "Spin–orbit coupling is left out, which can move the gradients at and beside Sn. In our tests it moved some heavy elements' by next to nothing, and Bi's in Bi₂Se₃ by over half.", "The remaining notes are on the crystal's structure and ground state.", "r²SCAN puts Cu's and Ag's filled d levels too high, so such a compound's gap is typically 0.6 to 1.1 eV too narrow, and can close."], "caution": "The crystal's structure or ground state is in some doubt; see the notes after the results.", "values": {"sites": {"Sn": {"isomer_shift_mm_per_s": 1.62, "quadrupole_splitting_mm_per_s": -0.25, "Vzz_1e21_V_per_m2": 2.96, "asymmetry": 0.03, "Vzz_axis": "at 57° to its shortest bond (to Se)"}}}, "structure": {"cell": {"a": 8.057, "b": 7.843, "c": 11.028}, "sites": [["Ag", "2a", 0, 0.1224, 0], ["Ag", "2a", 0, 0.2096, 0.4288], ["Ag", "4b", 0.2181, 0.6663, 0.0978], ["Ag", "4b", 0.212, 0.612, 0.8244], ["Ag", "4b", 0.1921, 0.0338, 0.2226], ["Sn", "2a", 0, 0.7486, 0.475], ["Se", "2a", 0, 0.3128, 0.2031], ["Se", "2a", 0, 0.5007, 0.6225], ["Se", "2a", 0, 0.7915, 0.9561], ["Se", "2a", 0, 1.0051, 0.613], ["Se", "4b", 0.2405, 0.2538, 0.8479]], "relaxed_in": "r²SCAN", "starting_structure": "a measured one from the Crystallography Open Database"}, "ground_state": {"method": "r²SCAN", "program": "dft", "energy_above_hull_meV_per_atom": 0, "magnetic_order": "none"}, "notes_on_the_results": {"notes": ["By Löwdin's projections, Sn's valence shell holds 1.25 s and 2.10 p electrons, of which the p orbital along the axis of Vzz holds 0.70 electrons, and the two across it 0.70 each on average. These counts move charge from anions to cations, so they compare only between sites with like neighbours, and to about 0.03 electron. In our tests an imbalance of under 0.2 electron followed the gradient poorly. In a few test crystals an s electron was worth about +3.6 mm/s of shift, and a p electron −0.4.", "The remaining notes are on the crystal's structure and ground state.", "The crystal's relaxation moved far from the starting structure."]}, "run_times": {"this_property": ["r²SCAN single point with electric field gradients (30 atoms, 72 k-points): 44 s on 16 vCPUs (AMD EPYC).", "r²SCAN single point (30 atoms, 72 k-points): 81 s on 16 vCPUs (AMD EPYC).", "Together these used 33 vCPU-minutes."]}}